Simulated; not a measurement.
{"formula": "CoBe5", "space_group": "F-43m", "property": "a calculation that gave no result", "of": {"calculation": "the spins' linear response", "settings": {"transition": "Curie", "functional": "r2SCAN"}}, "method": {"name": "the spins' linear response, for the crystal as relaxed in r²SCAN", "program": "dft"}, "notes": ["The remaining notes are on the crystal's structure and ground state.", "r²SCAN puts the magnetic metals Cr, Fe and Co too low in energy beside many of their compounds, so one that has been made can seem unstable, most of all where that element is among its competing phases."], "caution": "The crystal's structure or ground state is in some doubt; see the notes after the results.", "structure": {"cell": {"a": 5.763}, "sites": [["Co", "4a", 0, 0, 0], ["Be", "4c", 0.25, 0.25, 0.25], ["Be", "16e", 0.6257, 0.6257, 0.6257]], "relaxed_in": "r²SCAN", "starting_structure": "a calculated one from the Materials Project"}, "ground_state": {"method": "r²SCAN", "program": "dft", "energy_above_hull_meV_per_atom": 10, "magnetic_order": "ferromagnetic", "kind_of_order_is_decided_in_this_method": false}, "notes_on_the_results": {"notes": ["The calculation in r²SCAN gave no ordering temperature. In this calculation the moments die, so there is nothing to couple.", "The remaining notes are on the crystal's structure and ground state.", "The magnetic order is undecided, since the lowest states are too close to rank with confidence. DFT often gives a metal weak moments that the real one lacks, so this one's may not be real."]}, "run_times": {"this_calculation": ["r²SCAN single point (6 atoms, 7×7×7 k-mesh, spin-polarised, light settings): 7 s on 4 vCPUs (AMD EPYC)."]}}